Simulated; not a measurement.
{"formula": "GaAl3N4", "space_group": "Pmn2_1", "property": "lattice thermal conductivity", "of": {"temperature_K": 600}, "method": {"name": "the phonons' Boltzmann equation with three-phonon, four-phonon and isotope scattering, and wave-like tunnelling between branches, on forces from r²SCAN", "program": "The DFT code, phono3py 4.13 and FourPhonon 1.3, with our own scripts for the force constants", "known_error": "In our test of r²SCAN near 300 K on 44 crystals that are bonded in three dimensions, it lay typically 13% above single crystals' measured values and 50% above polycrystals', and one in ten was off by a factor of 2."}, "notes": ["Ga and Al are ordered here on sites with like surroundings, over which a real sample may mix them at random. The conductivity is the ordered model's. Scattering by disorder is left out, so the disordered alloy's may be several times lower, above all where it mixes unlike masses.", "The conductivity is a mean over directions, for the perfect lattice as it is at 0 K, whether or not that survives to this temperature.", "The force constants were fitted to the forces in 86 randomly displaced supercells, with Born charges found by perturbation theory with r²SCAN.", "The strongest bonds set the cubic forces' share, which says little of a loosely held atom.", "The carriers' medians are weighted by the heat that each mode carries, and that of the free path needn't be the product of the other two. These medians follow whichever modes still carry the heat, so more scattering can raise them.", "Branches are counted from the lowest at each wavevector.", "The phonons' mesh has 441 wavevectors, and a listed mode's share of the heat is that of all its equivalent wavevectors together. The modes nearest Γ also stand for the longer waves that the mesh misses, so their shares, and those of the lowest frequencies, depend on the mesh.", "Tunnelling between branches is in the conductivity, and is left out of the shares of the heat and of the medians. Tunnelling isn't calculated again for any figure in grains, with one isotope or without four-phonon scattering.", "The grains' walls are taken to scatter every phonon.", "Wavevectors q are in the reciprocal axes of the conventional cell.", "The remaining notes are on the crystal's structure and ground state.", "The gap in r²SCAN is typically 20 to 30% too narrow, by our tests."], "structure": {"cell": {"a": 6.248, "b": 5.41, "c": 5.039}, "sites": [["Ga", "2a", 0, 0.1661, 0], ["Al", "2a", 0, 0.8314, 0.4996], ["Al", "4b", 0.2499, 0.3339, 0.4995], ["N", "2a", 0, 0.1651, 0.3899], ["N", "2a", 0, 0.8248, 0.876], ["N", "4b", 0.2444, 0.6631, 0.3758]], "relaxed_in": "r²SCAN", "starting_structure": "a calculated one from the Alexandria database"}, "values": {"conductivity_W_per_m_K": 47, "conductivity_by_axis_W_per_m_K": {"a": 49, "b": 44, "c": 49}, "isotopically_pure_conductivity_W_per_m_K": 48, "conductivity_in_100_nm_grains_W_per_m_K": 20, "lattice_thermal_diffusivity_mm2_per_s": 14, "isochoric_heat_capacity_MJ_per_m3_K": 3.4, "heat_carriers": {"median_free_path_nm": 200, "median_speed_km_per_s": 5.2, "median_lifetime_ps": 33, "percent_of_heat_capacity_that_carries_half_the_heat": 0.6}, "frequency_below_which_heat_is_carried_cm-1": {"50%": 105, "90%": 315}, "percent_of_heat_by_frequency_cm-1": {"0 to 50": 16, "50 to 100": 29, "100 to 150": 27, "150 to 200": 11, "200 to 250": 1, "250 to 300": 4, "300 to 350": 4, "350 to 400": 3, "over 400": 4}, "percent_of_heat_by_branch": {"1": 30, "2": 30, "3": 21, "4": 2, "5": 1, "6": 0, "7 to 48": 16}, "modes_that_carry_the_most_heat": [{"branch": 1, "at": "q = (0, 0, 1/9)", "equivalent_wavevectors": 2, "frequency_cm-1": 38, "speed_km_per_s": 5.1, "lifetime_ps": 300, "percent_of_heat": 3.1}, {"branch": 2, "at": "q = (0, 0, 1/9)", "equivalent_wavevectors": 2, "frequency_cm-1": 39, "speed_km_per_s": 5.2, "lifetime_ps": 290, "percent_of_heat": 3.1}, {"branch": 2, "at": "q = (1/7, 0, 0)", "equivalent_wavevectors": 2, "frequency_cm-1": 43, "speed_km_per_s": 5.6, "lifetime_ps": 230, "percent_of_heat": 3.0}, {"branch": 3, "at": "q = (1/7, 0, 0)", "equivalent_wavevectors": 2, "frequency_cm-1": 74, "speed_km_per_s": 9.5, "lifetime_ps": 77, "percent_of_heat": 2.9}, {"branch": 2, "at": "q = (0, 1/7, 0)", "equivalent_wavevectors": 2, "frequency_cm-1": 49, "speed_km_per_s": 5.4, "lifetime_ps": 200, "percent_of_heat": 2.9}, {"branch": 3, "at": "q = (1/7, 0, 1/9)", "equivalent_wavevectors": 4, "frequency_cm-1": 99, "speed_km_per_s": 9.0, "lifetime_ps": 45, "percent_of_heat": 2.6}, {"branch": 3, "at": "q = (0, 1/7, 0)", "equivalent_wavevectors": 2, "frequency_cm-1": 85, "speed_km_per_s": 9.5, "lifetime_ps": 55, "percent_of_heat": 2.5}, {"branch": 3, "at": "q = (1/7, 1/7, 1/9)", "equivalent_wavevectors": 8, "frequency_cm-1": 129, "speed_km_per_s": 8.7, "lifetime_ps": 23, "percent_of_heat": 2.3}], "heat_capacity_weighted_anharmonic_linewidth_percent_of_frequency": 0.64, "cubic_forces_at_classical_thermal_displacements_percent_of_harmonic": 17, "four_phonon_percent_of_heat_carrying_phonons_scattering": 4, "tunnelling_percent_of_conductivity": 1}, "ground_state": {"method": "r²SCAN", "program": "dft", "energy_above_hull_meV_per_atom": 2, "magnetic_order": "none"}, "notes_on_the_results": {"notes": ["The conductivity would be 4% higher without four-phonon scattering, and 1% lower in the relaxation-time approximation.", "Our own correction for the longest sound waves, which phono3py's mesh samples poorly, gives 17% of the conductivity.", "A separate calculation of its harmonic spectrum, by frozen waves, found no imaginary mode at its own wavevectors."]}, "run_times": {"this_property": ["Drawing of randomly displaced supercells: 3 s on 4 vCPUs (Intel Xeon).", "r²SCAN single point, 56 runs: from 5 s (64 atoms, 2×2×2 k-mesh) to 13 s (80 atoms, 12 k-points) on 16 vCPUs (AMD EPYC), summing to 7.6 min.", "r²SCAN single point, 34 runs: from 8 s (48 atoms, 2×2×2 k-mesh) to 17 s (64 atoms, 6 k-points) on 4 vCPUs (AMD EPYC), summing to 7.0 min.", "r²SCAN DFPT permittivity and Born charges with their ground state (16 atoms, 54 k-points, 54-point k-mesh for the density and further k-points of its own for the field's response): 11 s on 16 vCPUs (AMD EPYC).", "phono3py and FourPhonon, phonon Boltzmann transport with three-phonon scattering and randomly sampled four-phonon processes, after a fit of force constants to given forces (16 atoms, 441 three-phonon q-points): 2.5 min on 16 vCPUs (AMD EPYC).", "Together these used 3.2 vCPU-hours."]}}